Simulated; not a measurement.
{"series": "Permittivity and gap: perovskite SrTiO₃ with n times 1 Sr for Ti and 1 O vacancy, in the lowest arrangement found, stress-free", "what_changes": "the share", "about": "These values are gathered from the members' own records, and the series may have further members that aren't given here. A pair of members is compared in the methods that have both. The methods disagree on it if two put it in opposite orders, each by more than any stated margin, and it's otherwise too close to tell if one is within that margin. Signs are counted likewise. A percentage is null where the mean size is within the margin. Agreement between methods doesn't show that they're right.", "quantities": [{"quantity": "1000 over the mean static permittivity", "methods_and_checks": [{"for": ["n = 0"], "about": "DFT in VASP at 0 K, in small ordered cells, from structures that the learned potential PET-MAD proposed. Each functional has its own relaxations. A ferroelectric cell's permittivity is that of one frozen domain. So a dopant or strain that makes it more polar can lower it here, and yet raise it at room temperature, by bringing the Curie point nearer. No such permittivity has a check against measurements. Of the checks against measurements that bear on such cells, r²SCAN+rVV10 passed 2 and missed 2, as the members' records say. Undoped SrTiO₃ is slightly ferroelectric here in r²SCAN+rVV10 and PBEsol, but not in the LDA, so a change that undoes this can raise its permittivity. The real crystal isn't polar even when cold, because of its ions' quantum motion, which is left out here."}, {"for": ["n = 1 in 8 formula units, Sr₉Ti₇O₂₃"], "about": "DFT in VASP at 0 K, in small ordered cells, from structures that the learned potential PET-MAD proposed. Each functional has its own relaxations. A ferroelectric cell's permittivity is that of one frozen domain. So a dopant or strain that makes it more polar can lower it here, and yet raise it at room temperature, by bringing the Curie point nearer. No such permittivity has a check against measurements. Of the checks against measurements that bear on such cells, r²SCAN+rVV10 passed 2 and missed 3, as the members' records say. It missed the check of changes with doping and alloying. A doped cell is one arrangement in one shape of cell, either of which can decide the sign of a change. Undoped SrTiO₃ is slightly ferroelectric here in r²SCAN+rVV10 and PBEsol, but not in the LDA, so a change that undoes this can raise its permittivity. The real crystal isn't polar even when cold, because of its ions' quantum motion, which is left out here."}], "members": [{"member": "n = 0", "note": "By formal charges, its ions' shifts give a polarisation in µC/cm² of 8.6 in r²SCAN+rVV10, 13.5 in PBEsol and 0 in the LDA. Its own record lists a doubt.", "r²SCAN+rVV10": 1.5, "PBEsol": 3.1, "LDA": 1.5}, {"member": "n = 1 in 8 formula units, Sr₉Ti₇O₂₃", "note": "By formal charges, its ions' shifts give a polarisation in µC/cm² of 28.1 in r²SCAN+rVV10, 30.4 in PBEsol and 27.8 in the LDA. Its own record lists a doubt.", "r²SCAN+rVV10": 19.2, "PBEsol": 22.2, "LDA": 18.1}], "agreement": {"margin": 0.4, "all methods": {"on_each_member's_sign": {"agree": 2, "disagree": 0}, "on_each_pair's_order": {"agree": 1, "disagree": 0}}, "PBEsol against r²SCAN+rVV10": {"on_each_member's_sign": {"agree": 2, "disagree": 0}, "on_each_pair's_order": {"agree": 1, "disagree": 0}, "mean_difference": 2.3, "mean_absolute_difference_as_percent_of_the_mean_size": 22.2, "mean_absolute_difference_in_changes_between_members_as_percent_of_their_mean_size": 7.9}, "LDA against r²SCAN+rVV10": {"on_each_member's_sign": {"agree": 2, "disagree": 0}, "on_each_pair's_order": {"agree": 1, "disagree": 0}, "mean_difference": -0.55, "mean_absolute_difference_as_percent_of_the_mean_size": 5.3, "mean_absolute_difference_in_changes_between_members_as_percent_of_their_mean_size": 6.2}}}, {"quantity": "the permittivity between fields of ±1 MV/cm along the most polarisable axis", "methods_and_checks": [{"for": ["n = 0"], "about": "DFT in VASP at 0 K, in small ordered cells, from structures that the learned potential PET-MAD proposed. Each functional has its own relaxations. Of the checks against measurements that bear on such cells, r²SCAN+rVV10 passed none and missed 1, as the members' records say."}, {"for": ["n = 1 in 8 formula units, Sr₉Ti₇O₂₃"], "about": "DFT in VASP at 0 K, in small ordered cells, from structures that the learned potential PET-MAD proposed. Each functional has its own relaxations. Of the checks against measurements that bear on such cells, r²SCAN+rVV10 passed none and missed 1, as the members' records say. A doped cell is one arrangement in one shape of cell, either of which can decide the sign of a change."}], "members": [{"member": "n = 0", "note": "The field switches it in r²SCAN+rVV10 and PBEsol. Its own record lists a doubt.", "r²SCAN+rVV10": 239.0, "PBEsol": 267.0, "LDA": 195.0}, {"member": "n = 1 in 8 formula units, Sr₉Ti₇O₂₃", "note": "The field switches it in r²SCAN+rVV10. Its own record lists a doubt.", "r²SCAN+rVV10": 211.0, "PBEsol": 98.9, "LDA": 74.0}], "agreement": {"margin": 5.8, "all methods": {"on_each_member's_sign": {"agree": 2, "disagree": 0}, "on_each_pair's_order": {"agree": 1, "disagree": 0}}, "PBEsol against r²SCAN+rVV10": {"on_each_member's_sign": {"agree": 2, "disagree": 0}, "on_each_pair's_order": {"agree": 1, "disagree": 0}, "mean_difference": -42.0, "mean_absolute_difference_as_percent_of_the_mean_size": 31.1, "mean_absolute_difference_in_changes_between_members_as_percent_of_their_mean_size": 500.4}, "LDA against r²SCAN+rVV10": {"on_each_member's_sign": {"agree": 2, "disagree": 0}, "on_each_pair's_order": {"agree": 1, "disagree": 0}, "mean_difference": -90.5, "mean_absolute_difference_as_percent_of_the_mean_size": 40.2, "mean_absolute_difference_in_changes_between_members_as_percent_of_their_mean_size": 332.1}}}, {"quantity": "the gap, in eV", "methods_and_checks": [{"for": ["n = 0"], "about": "DFT in VASP at 0 K, in small ordered cells, from structures that the learned potential PET-MAD proposed. Each functional has its own relaxations, but for the hybrids and any G₀W₀, which are on the r²SCAN+rVV10 structures. Of the checks against measurements that bear on such cells, HSE06 passed 1 and missed none, as the members' records say."}, {"for": ["n = 1 in 8 formula units, Sr₉Ti₇O₂₃"], "about": "DFT in VASP at 0 K, in small ordered cells, from structures that the learned potential PET-MAD proposed. Each functional has its own relaxations, but for the hybrids and any G₀W₀, which are on the r²SCAN+rVV10 structures. Of the checks against measurements that bear on such cells, HSE06 passed 1 and missed none, as the members' records say. A doped cell is one arrangement in one shape of cell, either of which can decide the sign of a change."}], "members": [{"member": "n = 0", "note": "Its own record lists a doubt.", "r²SCAN+rVV10": 2.38, "PBEsol": 2.12, "LDA": 1.98, "HSE06": 3.49, "dielectric-dependent hybrid": 3.42}, {"member": "n = 1 in 8 formula units, Sr₉Ti₇O₂₃", "note": "Its own record lists a doubt.", "r²SCAN+rVV10": 2.64, "PBEsol": 2.29, "LDA": 2.06, "HSE06": 3.8, "dielectric-dependent hybrid": 3.98}], "agreement": {"margin": 0.02, "all methods": {"on_each_member's_sign": {"agree": 2, "disagree": 0}, "on_each_pair's_order": {"agree": 1, "disagree": 0}}, "PBEsol against r²SCAN+rVV10": {"on_each_member's_sign": {"agree": 2, "disagree": 0}, "on_each_pair's_order": {"agree": 1, "disagree": 0}, "mean_difference": -0.305, "mean_absolute_difference_as_percent_of_the_mean_size": 12.2, "mean_absolute_difference_in_changes_between_members_as_percent_of_their_mean_size": 34.6}, "LDA against r²SCAN+rVV10": {"on_each_member's_sign": {"agree": 2, "disagree": 0}, "on_each_pair's_order": {"agree": 1, "disagree": 0}, "mean_difference": -0.49, "mean_absolute_difference_as_percent_of_the_mean_size": 19.5, "mean_absolute_difference_in_changes_between_members_as_percent_of_their_mean_size": 69.2}, "HSE06 against r²SCAN+rVV10": {"on_each_member's_sign": {"agree": 2, "disagree": 0}, "on_each_pair's_order": {"agree": 1, "disagree": 0}, "mean_difference": 1.14, "mean_absolute_difference_as_percent_of_the_mean_size": 45.2, "mean_absolute_difference_in_changes_between_members_as_percent_of_their_mean_size": 19.2}, "dielectric-dependent hybrid against r²SCAN+rVV10": {"on_each_member's_sign": {"agree": 2, "disagree": 0}, "on_each_pair's_order": {"agree": 1, "disagree": 0}, "mean_difference": 1.19, "mean_absolute_difference_as_percent_of_the_mean_size": 47.4, "mean_absolute_difference_in_changes_between_members_as_percent_of_their_mean_size": 115.4}}}]}